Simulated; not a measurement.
{"fragment": "CH3", "formula": "CH3", "covered_by": "N(CH3)2*, 5 in the cell, or 3.7 a nm²", "face": "C54-TiSi₂(111)", "about": "Part of a network of reactions for the thermal atomic layer deposition of TiSi2 on itself. The slab was cut from the crystal at rev-vdW-DF2's lattice (a = 4.805, b = 8.267, c = 8.541 Å), and is 6.9 Å thick, with its lowest 42% of atoms held and Si outermost. In rev-vdW-DF2 it had the lowest surface energy of 26 endings of 9 low-index faces that aren't polar, each in its smallest cell, at chemical potentials midway between those of the film's equilibria with its two neighbouring solids. In rev-vdW-DF2's tests of this slab with Cl, CO and an adatom, a finer k-mesh than the energies' moved an energy of adsorption by up to 0.01 eV (1.1%), a wider cell (where the site was the same) by 0.006 eV (0.5%), and more held layers by 0.04 eV (3.5%), where the percentages are of those energies' mean size. The film is taken to be this form of the crystal, though it may grow in another, or be amorphous.", "method": "Plane-wave PAW DFT in our DFT code. rev-vdW-DF2 made the structures and vibrations, from starts that learned potentials proposed, and r²SCAN+rVV10, optB88-vdW and RPBE are single points on those structures. optB88-vdW is close kin to rev-vdW-DF2, so their agreement shows little. RPBE has no dispersion, so it binds large fragments too weakly, to the slab and to each other. A star marks what is adsorbed. Energies are electronic, with no zero-point energy unless they say so. PET-MAD ran with D3 dispersion. The slab is Ti24Si48, with its lowest 30 atoms held, in a cell of 1.36 nm² by 25 Å, with a dipole correction. Its k-mesh is 2×2 shifted for structures and 3×3 for energies, which are extrapolated from a Gaussian smearing of 0.2 eV. Each energy had a search for lower electronic states. rev-vdW-DF2's also tested for a magnet, and the other methods have spin only where it found one. In a bond or a structure the slab's atoms are marked (s) and the layer's (l), and z is from the slab's highest atom under the layer alone. Atoms count as bonded within 1.22 times the sum of their covalent radii plus 0.1 Å, and hollows of different stacking aren't told apart. Wavenumbers are with the slab held still, so by the reduced mass the stretch of a bond to one of its atoms is too low, by up to about half where that atom is much the lighter. The layer is held still too, so the stretch of a heavy atom's bond to one of its light atoms can be several times too low. The layer's copies are spectators, and whatever the equation names is added to them. Every structure has that same count, which stay whole on the slab but are arranged anew, and its energy is taken against the layer alone, as its own search arranged it, which needn't be the lowest way. What is added can squeeze the spectators into the rest of a small cell, which can cost more than on a wide face at this coverage. Only a metal atom that is added, bare or in a complex, may bond to spectators, and not if one of its ligands is their like. Any other bond to one counts as another species, and so as another step. Whether such a layer would form, or last at a process's temperature, isn't tested here.", "the_layer_alone_in_rev-vdW-DF2": {"copies_by_their_bonds": {"N to 1 Si and 1 Ti": 3, "N to 1 Si": 2}}, "known_errors": ["Against 9 binding energies of H, O and small molecules on Ru, Rh and Ir, derived from measurements, the mean absolute error was 0.33 eV (29% of the mean size) in rev-vdW-DF2, 0.49 (43%) in r²SCAN+rVV10, 0.33 (29%) in optB88-vdW and 0.29 (25%) in RPBE. In rev-vdW-DF2, all of them were too strong. RPBE's error is mostly that of NH₃ and two alkanes, which it binds too weakly or not at all. In rev-vdW-DF2, 7 differences between them of over 0.2 eV (0.61 on average) were 25% off, and 100% had the right sign. So rev-vdW-DF2 missed our pass mark (0.2 eV and 25%, with differences under 50% off and 85% right in sign). Trends between faces are barely tested. No measured case had a halogen, a precursor or a large ligand, or was on Mo or a compound.", "That check is of clean faces. Among spectators only two values were checked, water's binding among O on Ru and CO's barrier to burning among O on Rh (with 0.44 of a layer, against the measured 0.5), and the mean absolute error was 0.18 eV (20% of the mean size) in rev-vdW-DF2, 0.33 (37%) in r²SCAN+rVV10, 0.18 (21%) in optB88-vdW and 0.27 (30%) in RPBE. These are too few for a pass.", "A lower arrangement may exist. A fragment that is no step's reactant has seldom had such a start.", "Of 161 random states and tops on covered faces, a search twice as long from another seed found one lower by over 0.1 eV for 29 (18%), by 1.12 eV at most, and only a higher one for 25. It found one for 1 of the 2 that had none.", "In 14 random cases with no spin in the narrower cells, VASP's r²SCAN+rVV10 gave the saddles' heights over their two ends within 0.008 eV of this program's on average (1.0% of their mean size), and 0.04 eV at worst."], "search": "The learned potential PET-MAD relaxed 68 starts, and then 32 changes to the lowest. Some were set aside, as a spectator broke up (16 starts); one of the slab's atoms left its site (1 start). Another learned potential relaxed the lowest again. DFT relaxed 3 of the proposed structures.", "reaction": "CH3(g) → CH3*", "its_energy_eV": {"covered": {"rev-vdW-DF2": -1.95, "r²SCAN+rVV10": -1.83, "optB88-vdW": -1.97, "RPBE": -1.37, "range": "0.60 eV, 34% of their mean size (0.14 eV without RPBE)", "signs": "agree"}, "clean": {"rev-vdW-DF2": -2.18, "r²SCAN+rVV10": -2.09, "optB88-vdW": -2.11, "RPBE": -1.72}}, "rise_from_the_clean_face_eV": {"rev-vdW-DF2": 0.23, "r²SCAN+rVV10": 0.26, "optB88-vdW": 0.14, "RPBE": 0.35, "range": "0.21 eV, 86% of their mean size (0.12 eV without RPBE)", "signs": "agree"}, "in_rev-vdW-DF2": {"bonded": "C to 1 Si", "bonded_on_the_clean_face": "C to 1 Si", "bonds_to_the_slab_Å": {"C1–Si(s)": [1.94]}, "own_bonds_Å": {"C1–H2": 1.1, "C1–H3": 1.1, "C1–H4": 1.1}, "bader_charge_e": -0.65, "bader_charges_e": {"C1": -0.65, "H2": 0.01, "H3": -0.0, "H4": -0.0}, "work_function_eV": {"the_layer_alone": 3.29, "with_it": 3.3}, "to_the_nearest_spectators_Å": ["H2–H(l) 2.01", "H4–H(l) 2.34", "H3–H(l) 2.38"], "structure_Å": "C1 0.00 0.00 1.85; H2 -0.71 -0.75 2.22; H3 -0.35 0.99 2.18; H4 0.98 -0.18 2.31; Si(s) 0.08 -0.03 -0.08; H(l) -1.81 -2.29 2.90; H(l) 2.36 -1.56 1.01; H(l) -0.58 3.18 1.26"}, "run_times": ["a search for a fragment's layers with the learned potential PET-MAD (180 atoms): 5,243 s on 16 vCPUs (AMD EPYC).", "anneals by molecular dynamics, and relaxations with a learned potential, and not DFT (117 atoms): 127 s on one shared H100.", "relaxations with a learned potential, and not DFT, 2 runs (117 to 121 atoms): 1 to 2 s each on one shared H100.", "rev-vdW-DF2 relaxation of a slab in our DFT code, 8 runs (117 to 121 atoms): 107 to 304 s each on 16 vCPUs (AMD EPYC, Intel Xeon).", "rev-vdW-DF2 single point on a slab in our DFT code, with a search for lower electronic states, 3 runs (117 to 121 atoms): 78 to 962 s each on 16 vCPUs (AMD EPYC, Intel Xeon).", "a search for a fragment's poses with the learned potential PET-MAD (76 atoms): 107 s on 16 vCPUs (AMD EPYC).", "a search for a fragment's poses among spectators with the learned potential PET-MAD (121 atoms): 1,189 s on 16 vCPUs (Intel Xeon).", "r²SCAN+rVV10 single point on a slab in our DFT code, with a search for lower electronic states, 2 runs (117 to 121 atoms): 112 to 179 s each on 16 vCPUs (AMD EPYC).", "optB88-vdW single point on a slab in our DFT code, with a search for lower electronic states, 2 runs (117 to 121 atoms): 49 to 63 s each on 16 vCPUs (AMD EPYC).", "RPBE single point on a slab in our DFT code, with a search for lower electronic states, 2 runs (117 to 121 atoms): 45 to 76 s each on 16 vCPUs (AMD EPYC, Intel Xeon).", "rev-vdW-DF2 force constants of an adsorbate by finite differences in our DFT code (121 atoms): 369 s on 16 vCPUs (AMD EPYC)."]}